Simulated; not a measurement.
{"formula": "KNO3", "space_group": "Pnma", "property": "relaxed structure and ground state", "method": {"name": "RPBE", "program": "dft", "in_general": "The crystal is relaxed with density functional theory in a plane-wave PAW code, using RPBE, a GGA functional, with spin. DFT starts from a learned potential's guess (PET-MAD or PET-OMat) where that lies near the starting structure, and from the starting structure too where the guess goes far. A few collinear magnetic orders are tried wherever a moment survives, and the relaxation keeps the starting symmetry unless such an order lowers it. All this is at 0 K, for perfectly ordered crystals, without zero-point energy, spin–orbit coupling, a Hubbard U or long-range dispersion forces."}, "values": {"volume_Å3_per_atom": 19.02, "density_g_per_cm3": 1.77, "formation_energy_eV_per_atom": -0.896, "band_gap_eV": 3.09, "least_direct_gap_eV": 3.09, "magnetic_order": "none"}, "structure": {"cell": {"a": 7.09, "b": 5.646, "c": 9.503}, "sites": [["K", "4c", 0.2461, 0.25, 0.0834], ["N", "4c", 0.0847, 0.25, 0.7451], ["O", "4c", 0.0874, 0.25, 0.6114], ["O", "8d", 0.0851, 0.0549, 0.8121]], "relaxed_in": "RPBE", "starting_structure": "a measured one from the Crystallography Open Database", "before_relaxation": {"space_group": "Pnma", "cell": {"a": 6.431, "b": 5.414, "c": 9.166}, "sites": [["K", "4c", 0.2432, 0.25, 0.0834], ["N", "4c", 0.0848, 0.25, 0.7452], ["O", "4c", 0.0893, 0.25, 0.6098], ["O", "8d", 0.0849, 0.0508, 0.8134]]}}, "measured": ["Measured at 298 K: a = 6.431 Å, b = 5.414 Å and c = 9.166 Å (Nimmo and Lucas, Journal of Physics C Solid State Physics, 1973; COD 9012754). The relaxed volume is 19.2% larger. In the measured cell, the relaxed fractional coordinates put every atom within 0.03 Å of its measured place."], "notes_on_the_results": {"notes": ["Relaxed KNO₃: space group Pnma, 20 atoms in the primitive cell, 19.02 Å³ per atom, 1.77 g/cm³", "Neighbours: K has 9 O at 3.02 to 3.08 Å. N has 3 O at 1.27 Å. O1 has 1 N at 1.27 Å and 3 K (1 at 3.05 and 2 at 3.07 Å). O2 has 1 N at 1.27 Å and 3 K (1 at 3.02, 1 at 3.03 and 1 at 3.08 Å). The shortest K–N distance is 3.41 Å.", "Formation energy: −0.896 eV per atom, from bcc K (space group Im-3m), N₂ molecules and O₂ molecules.", "Magnetism: no moments survive from a start with parallel spins.", "Band gap (RPBE): 3.09 eV, direct, at Γ. The valence bands are as high at the zone-boundary point k = (0.5, 0, 0), to within 0.01 eV. Here k is in the reciprocal axes of the conventional cell."]}, "run_times": {"this_calculation": ["RPBE single point, 2 runs (20 atoms): 7 s (36 k-points, spin-polarised) and 8 s (96 k-points) on 4 vCPUs (AMD EPYC).", "RPBE relaxation, 2 runs (20 atoms): 5 s (24 k-points, 2 steps) and 12 s (36 k-points, 9 steps) on 4 vCPUs (AMD EPYC).", "RPBE single point with band energies (20 atoms, 24 k-points, bands at 57 k-points): 16 s on 16 vCPUs (Intel Xeon).", "RPBE single point with band energies (20 atoms, 24 k-points, bands at 8 k-points): 5 s on 4 vCPUs (AMD EPYC).", "Together these used 6.7 vCPU-minutes."]}}